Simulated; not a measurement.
{"formula": "CrRh5As", "space_group": "P4/mmm", "property": "relaxed structure and formation energy", "method": {"name": "r²SCAN", "program": "dft", "known_error": "On magnetic metals in our tests, it missed measured formation enthalpies by 0.08 eV per atom and volumes by 2% on average. Its competing phases and elements may have used any of our builds. Put on one zero, their energies agreed within 0.13 meV per atom in nine of ten, but about one magnetic run in fifty ended in another state."}, "notes": ["A learned potential took the relaxation's first steps, and DFT finished it. No distortion of lower symmetry was looked for, except any that an order of spins or orbitals brings, so the crystal may be unstable against one.", "The hull is built from a list of measured and predicted phases of these elements, in the same method. Most of those were relaxed by a learned potential and then loosely by DFT, which in a few left the potential's cell as it was.", "In our tests the cohesive energies of 22 transition metals missed by 0.4 eV per atom on average, and a compound carries its elements' errors in proportion.", "The states at the Fermi level are averaged over about 0.1 eV.", "A label such as Rh1 counts that element's sites, in the structure's order.", "Our list of phases has no other structure of this formula, so none was compared.", "r²SCAN puts the magnetic metals Cr, Fe and Co too low in energy beside many of their compounds, so one that has been made can seem unstable, most of all where that element is among its competing phases. In our tests, the formation energies of CoSb, Co₂P, Zr₂Co, HfCo₂, FeGe, FeSi and Cr₃Si lay about 0.1 to 0.2 eV per atom above measured ones, but those of Pt's alloys with Cr or Fe (CrPt₃, FePt, FePt₃ and Fe₃Pt) lay about as far below.", "r²SCAN can give a metal moments that are too large, or that the real one lacks, and can choose the wrong order."], "values": {"formation_energy_eV_per_atom": -0.219, "energy_above_hull_meV_per_atom": 94, "cohesive_energy_eV_per_atom": 5.01, "band_gap_eV": 0.0, "states_at_fermi_level_per_eV_per_atom": 0.79, "unenhanced_sommerfeld_coefficient_mJ_per_K2_per_mol_of_atoms": 1.86, "density_g_per_cm3": 10.58, "volume_Å3_per_atom": 14.38, "magnetic_order": "antiferromagnetic", "kind_of_order_is_decided_in_this_method": true, "net_moment_μB_per_formula_unit": 0.0, "dimensions_of_bonding": 3, "is_polar": false, "nearest_neighbours_Å": {"Rh–As": 2.47, "Cr–Rh": 2.66, "Rh–Rh": 2.66}, "neighbours": {"Cr": "12 Rh (8 at 2.66 and 4 at 2.74 Å) [cuboctahedron]", "Rh1": "8 Rh at 2.66 Å and 4 Cr at 2.74 Å [cuboctahedron]", "Rh2": "2 As at 2.47 Å, 2 Cr at 2.66 Å and 7 Rh (2 at 2.66, 4 at 2.74 and 1 at 3.07 Å)", "As": "8 Rh at 2.47 Å [AsRh₈ cube]"}, "shortest_distances_of_other_pairs_Å": {"Cr–Cr": 3.87}, "lowest_mixture_of_other_formulas": [{"formula": "CrRh3", "space_group": "Pm-3m", "share_of_atoms": 0.571, "formation_energy_eV_per_atom": -0.155, "structure_is_from": "the Materials Project"}, {"formula": "Rh2As", "space_group": "Fm-3m", "share_of_atoms": 0.429, "formation_energy_eV_per_atom": -0.525, "structure_is_from": "the Materials Project"}], "energy_above_that_mixture_meV_per_atom": 94}, "structure": {"cell": {"a": 3.869, "c": 6.726}, "sites": [["Cr", "1a", 0, 0, 0], ["Rh", "1c", 0.5, 0.5, 0], ["Rh", "4i", 0, 0.5, 0.2721], ["As", "1d", 0.5, 0.5, 0.5]], "relaxed_in": "r²SCAN", "before_relaxation": {"source": "a calculated one from the Open Quantum Materials Database", "space_group": "P4/mmm", "cell": {"a": 3.878, "c": 6.767}, "sites": [["Cr", "1a", 0, 0, 0], ["Rh", "1c", 0.5, 0.5, 0], ["Rh", "4i", 0, 0.5, 0.2702], ["As", "1d", 0.5, 0.5, 0.5]]}}, "notes_on_the_results": {"notes": ["The formation energy is relative to antiferromagnetic bcc Cr, fcc Rh and black As (not its usual form)."]}, "run_times": {"relaxation_and_ground_state": ["The learned potential PET-OMat, first guess at the structure, which DFT may not use (7 atoms): 12 s on 4 vCPUs (AMD EPYC).", "r²SCAN single point, 2 runs (7 atoms, spin-polarised): 12 s (100 k-points) and 24 s (392 k-points, light settings) on 4 vCPUs (AMD EPYC).", "r²SCAN relaxation, 2 runs (spin-polarised): 10 s (14 atoms, 200 k-points, 4 steps) and 12 s (7 atoms, 384 k-points, 6 steps) on 16 vCPUs (AMD EPYC).", "r²SCAN single point, 10 runs: from 8 s (7 atoms, 392 k-points, light settings) to 24 s (7 atoms, 1,024 k-points, spin-polarised) on 4 vCPUs (AMD EPYC), summing to 2.6 min.", "r²SCAN single point, 3 runs (14 atoms, spin-polarised): from 11 s (216 k-points, light settings) to 19 s (512 k-points) on 16 vCPUs (AMD EPYC), summing to 44 s.", "r²SCAN single point with band energies (14 atoms, 512 k-points, bands at 128 k-points, spin-polarised): 44 s on 16 vCPUs (AMD EPYC).", "Together these used 43 vCPU-minutes."]}}